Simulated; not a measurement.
{"formula": "Mg2RhAl4Ge2", "space_group": "I4/mmm", "property": "Bader charges", "method": {"name": "r²SCAN, with Bader's analysis of the density", "program": "our DFT code", "known_error": "In our tests on over 100 crystals, our DFT code's and VASP's mean charges of an element differed by 0.01 e in the median, and by about 0.3 e at most, in perchlorates, where our DFT code's match a calculation with all the electrons."}, "notes": ["A Bader charge is not an oxidation state: in a salt it's usually smaller, and in an alloy it also counts how the atoms share the space.", "Our own script averages the atoms' charges, and gives any maximum of the density on a bond between two like atoms of a non-metal or metalloid to those atoms.", "Electrons between the atoms, as in an electride, count as an atom's unless the density has a maximum there."], "values": {"mean_charges_e": {"Mg": 1.6, "Rh": -4.62, "Al": 1.69, "Ge": -2.66}, "mean_basin_volumes_Å3": {"Mg": 6.9, "Rh": 37.2, "Al": 8.4, "Ge": 37.8}}, "structure": {"cell": {"a": 4.064, "c": 19.386}, "sites": [["Mg", "4e", 0, 0, 0.1945], ["Rh", "2a", 0, 0, 0], ["Al", "8g", 0, 0.5, 0.0734], ["Ge", "4e", 0, 0, 0.3342]], "relaxed_in": "r²SCAN", "starting_structure": "a calculated one, made by putting other elements into a structure from the Materials Project or the Crystallography Open Database and relaxing it with the learned potential PET-OMat"}, "ground_state": {"method": "r²SCAN", "program": "our DFT code", "energy_above_hull_meV_per_atom": 24, "magnetic_order": "none"}, "run_times": {"this_property": ["Our DFT code, r²SCAN single point with Bader charges (9 atoms, 576 k-points): 18 s on 4 vCPUs (AMD EPYC)."]}}